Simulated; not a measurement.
{"formula": "LaV2Fe9", "space_group": "R-3m", "property": "magnetic ground state among collinear orders", "method": {"name": "r²SCAN", "program": "dft", "known_error": "On metals of V to Ni other than oxides and halides in our tests, it told rightly whether a magnet has a net moment or is an antiferromagnet in 82 of 96, made strong magnets' net moments 14% too large on average, and gave moments to 13 of 22 that have no magnetic order. Its competing phases and elements may have used any of our builds. Put on one zero, their energies agreed within 0.13 meV per atom in nine of ten, but about one magnetic run in fifty ended in another state."}, "notes": ["The moments are spins alone, and a site's is that within a sphere whose radius is about 0.4 of its atom's shortest bond.", "A label such as Fe1 counts that element's sites, in the structure's order.", "Moments that are too large can reverse the polarisation's sign, as they do in iron.", "r²SCAN puts the magnetic metals Cr, Fe and Co too low in energy beside many of their compounds, so one that has been made can seem unstable, most of all where that element is among its competing phases.", "In our tests r²SCAN made most magnetic metals' net moments too large, a few by over half. A weak moment can be several times too large, and even a large one may not be real."], "caution": "Some of these results are doubtful; see the notes after them.", "values": {"magnetic_order": "ferrimagnetic", "kind_of_order_is_decided_in_this_method": true, "net_moment_μB_per_formula_unit": 16.1, "magnetisation_T": 1.1, "site_moments_μB": {"La": -0.28, "V": -2.45, "Fe1": 2.33, "Fe2": 2.73, "Fe3": 2.65}, "spin_polarisation_at_fermi_level_percent": -59, "list_of_orders": [{"order": "the ground state's order (spins opposed in none of the Fe1–Fe3 pairs at 2.36 Å, none of the Fe2–Fe3 pairs at 2.53 Å, all of the Fe3–V pairs at 2.77 Å and none of the Fe1–Fe2 pairs at 3.96 Å)", "energy_meV_per_magnetic_atom": 0}, {"order": "spins opposed in none of the Fe1–Fe3 pairs at 2.36 Å, half of the Fe2–Fe3 pairs at 2.53 Å, all of the Fe3–V pairs at 2.77 Å and all of the Fe1–Fe2 pairs at 3.96 Å", "energy_meV_per_magnetic_atom": 108}, {"order": "spins opposed in all of the Fe1–Fe3 pairs at 2.36 Å, none of the Fe2–Fe3 pairs at 2.53 Å, all of the Fe3–V pairs at 2.77 Å and all of the Fe1–Fe2 pairs at 3.96 Å", "energy_meV_per_magnetic_atom": 110}]}, "structure": {"cell": {"a": 4.983, "c": 23.734}, "sites": [["La", "3a", 0, 0, 0], ["V", "6c", 0, 0, 0.1457], ["Fe", "3b", 0, 0, 0.5], ["Fe", "6c", 0, 0, 0.3331], ["Fe", "18h", 0.1662, 0.8338, 0.2456]], "relaxed_in": "r²SCAN", "starting_structure": "a guess, made by putting other elements into a known structure and scaling its cell"}, "ground_state": {"method": "r²SCAN", "program": "dft", "energy_above_hull_meV_per_atom": 163}, "notes_on_the_results": {"notes": ["By their coarse meshes of k-points, the list's energies can be several meV off.", "The polarisation is averaged over about 0.1 eV, and is negative since it favours the minority spin.", "Spins are parallel out to 2.53 Å, and opposed in all of the Fe3–V pairs at 2.77 Å and in all at 2.85 Å.", "This is the lowest state found from 83 collinear starts. The list's distances and energies, per V or Fe atom, are from rougher runs with fewer k-points, on the structure relaxed from parallel spins. Some spins of a parallel start turned over by themselves, so there is no relaxed parallel state to compare with. The list leaves out further states, from +113 up."]}}